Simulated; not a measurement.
{"formula": "CsGdZnTe3", "space_group": "Cmcm", "property": "relaxed structure and ground state", "method": {"name": "AM05", "program": "VASP 6.6.1", "in_general": "The crystal is relaxed with density functional theory in VASP, a plane-wave PAW code, using AM05, a GGA functional, with spin. DFT starts from a learned potential's guess (PET-MAD or PET-OMat) where that lies near the starting structure, and from the starting structure too where the guess goes far. A few collinear magnetic orders are tried wherever a moment survives, and the relaxation keeps the starting symmetry unless such an order lowers it. All this is at 0 K, for perfectly ordered crystals, without zero-point energy, spin–orbit coupling, a Hubbard U or long-range dispersion forces. VASP gives the energies, forces and stresses, and our own optimiser moves the atoms and the cell, with the stress corrected for the finite cutoff.", "caveats": ["Spin–orbit coupling, which is left out, may narrow this gap. In our tests on 257 tellurides, pooled over methods from PBE and r²SCAN to hybrids and G₀W₀, it took 0.2 eV off the gap in the median, and up to 0.6."]}, "values": {"volume_Å3_per_atom": 36.68, "density_g_per_cm3": 5.57, "formation_energy_eV_per_atom": -1.087, "band_gap_eV": 0.93, "least_direct_gap_eV": 0.93, "magnetic_order": "antiferromagnetic", "net_spin_moment_μB_per_formula_unit": 0.0, "largest_atomic_spin_moment_μB": 6.89}, "structure": {"cell": {"a": 4.397, "b": 17.182, "c": 11.653}, "sites": [["Cs", "4c", 0, 0.2519, 0.25], ["Gd", "4a", 0, 0, 0], ["Zn", "4c", 0, 0.5338, 0.25], ["Te", "4c", 0, 0.9392, 0.25], ["Te", "8f", 0, 0.3815, 0.5618]], "relaxed_in": "AM05", "starting_structure": "a measured one from the Crystallography Open Database", "before_relaxation": {"space_group": "Cmcm", "cell": {"a": 4.416, "b": 16.715, "c": 11.699}, "sites": [["Cs", "4c", 0, 0.2562, 0.25], ["Gd", "4a", 0, 0, 0], ["Zn", "4c", 0, 0.54, 0.25], ["Te", "4c", 0, 0.9411, 0.25], ["Te", "8f", 0, 0.3762, 0.5584]]}}, "measured": ["Measured at 153 K: a = 4.416 Å, b = 16.715 Å and c = 11.699 Å (Yao et al., Inorganic Chemistry, 2004; COD 4312032). The relaxed volume is 1.9% larger. In the measured cell, the relaxed fractional coordinates put every atom within 0.11 Å of its measured place."], "notes_on_the_results": {"notes": ["Relaxed CsGdZnTe₃: space group Cmcm, 12 atoms in the primitive cell, 36.68 Å³ per atom, 5.57 g/cm³", "Neighbours: Cs has 8 Te (4 at 3.86, 2 at 3.90 and 2 at 4.26 Å). Gd has 6 Te (4 at 3.08 and 2 at 3.09 Å) [GdTe₆ octahedron]. Zn has 4 Te (2 at 2.63 and 2 at 2.73 Å) [ZnTe₄ tetrahedron]. Te1 has 2 Zn at 2.73 Å (107° apart), 2 Gd at 3.09 Å and 2 Cs at 3.90 Å. Te2 has 1 Zn at 2.63 Å, 2 Gd at 3.08 Å and 3 Cs (2 at 3.86 and 1 at 4.26 Å). The shortest Gd–Zn distance is 3.70 Å.", "Formation energy: −1.087 eV per atom, from bcc Cs (space group Im-3m), hcp Gd (space group P6_3/mmc, antiferromagnetic in AM05, unlike the real metal), hcp Zn (space group P6_3/mmc) and trigonal Te (space group P3_121).", "Magnetism: antiferromagnetic, with no net moment. Spins are opposed in all of the Gd–Gd pairs at 4.40 Å and in all at 5.83 Å. The spins form alternating (112) layers, 3.4 Å apart. The pairs that Te bridges at over 140° are Gd–Te–Gd at 5.83 Å (141°), all opposed. The moments within atomic spheres, whose radii are about 0.4 of each atom's shortest bond and so grow with it, are Gd ±6.89 μB.", "This is the lowest state found from nine collinear starts. On the structure relaxed from parallel spins, rougher runs with fewer k-points give the states these energies in meV per Gd, by the share of Gd–Gd pairs that are opposed: this order (all at 4.40 Å, all at 5.83 Å and half at 8.87 Å), −7.3; all at 4.40 Å, half at 5.83 Å and half at 8.87 Å, −6.3; all at 4.40 Å, none at 5.83 Å and half at 8.87 Å, −5.0; none at 4.40 Å, all at 5.83 Å and all at 8.87 Å, −2.3; parallel, 0. With each relaxed and with the full k-points, this state lies 6.0 meV per Gd below parallel spins. The list leaves out further states, from −2.1 up.", "Band gap (AM05): 0.93 eV, direct. That is in the zone of the magnetic cell, which is twice as large as the crystal's primitive cell and folds its bands. Spin–orbit coupling, which is left out, may narrow this gap. In our tests on 257 tellurides, pooled over methods from PBE and r²SCAN to hybrids and G₀W₀, it took 0.2 eV off the gap in the median, and up to 0.6."]}, "run_times": {"this_calculation": ["VASP, AM05 single point, 6 runs (12 atoms, spin-polarised): from 1.8 min (12 k-points, light settings) to 11 min (80 k-points) on 16 vCPUs, summing to 23 min.", "VASP, AM05 single point, 7 runs (24 atoms, 12 k-points, spin-polarised, light settings): 3.6 to 8.6 min each on 32 vCPUs, summing to 39 min.", "The learned potential PET-OMat, finite-difference Hessian to precondition DFT's relaxation, 4 runs: from 8 s (12 atoms) to 9 s (24 atoms) on 4 vCPUs, summing to 35 s.", "VASP, AM05 relaxation, 3 runs (12 atoms, spin-polarised): from 9.8 min (24 k-points, 4 steps) to 38 min (80 k-points, 9 steps) on 16 vCPUs, summing to 78 min.", "VASP, AM05 relaxation (24 atoms, 40 k-points, spin-polarised, 4 steps): 37 min on 32 vCPUs (Intel Xeon).", "VASP, AM05 single point with band energies (24 atoms, 40 k-points, bands at 100 k-points, spin-polarised): 86 min on 32 vCPUs (AMD EPYC).", "Together these used 114 vCPU-hours."]}}